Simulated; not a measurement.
{"formula": "Sr2NiH6", "space_group": "Cmce", "property": "electric field gradients and quadrupole couplings", "method": {"name": "r²SCAN", "program": "our DFT code", "known_error": "In our tests on 74 crystals, 83 quadrupole couplings of various elements lay typically 10% from the measured ones, and within 25% four times in five, though small ones can be far off."}, "notes": ["The gradients are for atoms at rest. Vzz is the tensor's principal value of largest size. A coupling is the size of eQVzz/h, for the isotope's tabulated quadrupole moment Q (Stone, IAEA, INDC(NDS)-0833, 2021). A site's number counts its element's sites in the structure's order.", "The gradient at Ni is less sure than the known error says. In our repeats of gradients over 0.3 × 10²¹ V/m² that passed our other checks, our DFT code's and VASP's sizes differed by over a quarter at 17 of 48 sites of Ni and 12 of 44 of Ir, against 4% of all others.", "Our tests had no ²H."], "structure": {"cell": {"a": 13.841, "b": 5.401, "c": 5.401}, "sites": [["Sr", "8d", 0.3568, 0, 0], ["Ni", "4a", 0, 0, 0], ["H", "8d", 0.1102, 0, 0], ["H", "8e", 0.25, 0.2507, 0.25], ["H", "8f", 0, 0.2065, 0.2068]], "relaxed_in": "r²SCAN", "starting_structure": "a guess, made by putting other elements into another crystal's structure, and relaxing or resizing it with learned potentials"}, "values": {"sites": {"Sr": {"Vzz_1e21_V_per_m2": -0.28, "asymmetry": 0.37, "isotope": "87Sr", "quadrupole_coupling_size_MHz": 2.03, "highest_NQR_line_MHz": 0.335}, "Ni": {"Vzz_1e21_V_per_m2": 2.82, "asymmetry": 0.21, "isotope": "61Ni", "quadrupole_coupling_size_MHz": 11.0, "highest_NQR_line_MHz": 5.55}, "H1": {"Vzz_1e21_V_per_m2": 0.93, "asymmetry": 0.06, "Vzz_axis": "along a (towards a neighbouring Ni)", "isotope": "2H", "quadrupole_coupling_size_MHz": 0.064, "highest_NQR_line_MHz": 0.049}, "H2": {"Vzz_1e21_V_per_m2": 0.066, "asymmetry": 0.0, "Vzz_axis": "along a", "isotope": "2H", "quadrupole_coupling_size_MHz": 0.0046, "highest_NQR_line_MHz": 0.0034}, "H3": {"Vzz_1e21_V_per_m2": 0.67, "asymmetry": 0.09, "Vzz_axis": "towards a neighbouring Ni", "isotope": "2H", "quadrupole_coupling_size_MHz": 0.046, "highest_NQR_line_MHz": 0.036}}}, "ground_state": {"method": "r²SCAN", "program": "our DFT code", "energy_above_hull_meV_per_atom": 0, "magnetic_order": "none"}, "notes_on_the_results": {"notes": ["The remaining notes are on the crystal's structure and ground state.", "At its size, the gap in r²SCAN is typically 20 to 40% too narrow, by our tests, and can be under half the real one."]}, "run_times": {"this_property": ["Our DFT code, r²SCAN single point with electric field gradients (18 atoms, 200 k-points): 19 s on 4 vCPUs (Intel Xeon)."]}}